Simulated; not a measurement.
{"formula": "BaInCr2O8", "space_group": "P-3", "property": "orbital make-up of the electronic states", "method": {"name": "r²SCAN+U (U = 1 eV on Cr), with Löwdin's projections of the states", "program": "our DFT code", "known_error": "In our tests on eleven compounds of Cr to Ni, VASP's U, which acts on other orbitals than our DFT code's, gave the d states 1 to 9 points more of the valence edge, in one made the lowest empty state another band's, and moved the d states' centre up by up to 0.4 eV and the anion's p down by up to 0.6 in the five where those were compared, while another choice of orbitals often changes a share by 10 to 60% of itself."}, "notes": ["Our DFT code projects the states on free atoms' orbitals, made orthogonal by Löwdin's method, and our own script averages over energy, so counts and shares are approximate.", "A shell's centre is the mean energy of the middle 80% of its filled states, over all its element's atoms, and its marks are the means around their 10% and 90% points. Its count includes its share of the bonds, so a formally empty shell has one too.", "What a shell has below the lowest energy that is counted, as in the 2s bands of N, O and F, is left out, so its count can be short.", "Energies are from the Fermi level, and states are counted down to −12 eV, or −17 for Ba 5p and In 5s. A shell may have gaps between its marks, so its centre is a mean and needn't be a level. Weight in a distant band can pull a mark far out, and the centre too.", "The U lowers the filled states of the shell that it acts on and raises the empty ones, so these figures depend on its size.", "Densities of states are of both spins, and are converged to about 5%, except beside narrow peaks and in dips. Those at the Fermi level are averaged over about 0.1 eV, so beside a steep edge they take in its tail.", "The rest of the states lies in shells that aren't named, such as most elements' outer s, or in no orbital, as between the atoms. Most metals' empty p shells aren't projected on, so their neighbours' counts and shares take in part of that weight.", "The empty d shell of Ba is projected on for the shares, and not for the counts.", "The d shell of Ba is wide enough to take in part of the neighbours' states, so its weight at the Fermi level can be too high.", "These states are calculated without spin–orbit coupling, which would split Ba 5p and In 5p.", "The remaining notes are on the crystal's structure and ground state.", "r²SCAN+U can choose the wrong magnetic order, or give one to a crystal that really has none."], "caution": "The crystal's structure or ground state is in some doubt; see the notes after the results.", "values": {"filled_shells": {"Ba 5p": {"electrons_per_atom": 5.9, "centre_eV": -12.75, "lower_mark_eV": -12.8, "upper_mark_eV": -12.3}, "In 5s": {"electrons_per_atom": 0.5, "centre_eV": -7.71, "lower_mark_eV": -8.0, "upper_mark_eV": -4.1}, "In 5p": {"electrons_per_atom": 0.6, "centre_eV": -6.16, "lower_mark_eV": -6.9, "upper_mark_eV": -3.8}, "Cr 3d": {"electrons_per_atom": 3.9, "centre_eV": -5.75, "lower_mark_eV": -6.8, "upper_mark_eV": -3.3}, "O 2p": {"electrons_per_atom": 4.8, "centre_eV": -4.48, "lower_mark_eV": -6.5, "upper_mark_eV": -3.0}}, "states_at_the_fermi_level_per_eV_per_atom": 0.42, "mean_states_per_eV_per_atom_in_ranges_from_the_fermi_level": {"−1.5 to 0 eV": 0.055, "−0.3 to 0 eV": 0.27, "0 to 0.3 eV": 0.28, "0 to 1.5 eV": 0.32}, "shares_at_the_fermi_level_percent": {"Cr 3d": 50, "O 2p": 42, "Ba 5d": 2, "In 5p": 1, "In 5s": 1, "the rest": 5}, "states_at_the_fermi_level_per_eV_per_atom_of_its_element": {"Ba 5d": 0.081, "In 5s": 0.045, "In 5p": 0.056, "Cr 3d": 1.25, "O 2p": 0.26}}, "structure": {"cell": {"a": 5.291, "c": 7.578}, "sites": [["Ba", "1a", 0, 0, 0], ["In", "1b", 0, 0, 0.5], ["Cr", "2d", "1/3", "2/3", 0.2524], ["O", "2d", "1/3", "2/3", 0.037], ["O", "6g", 0.0699, 0.3371, 0.318]], "relaxed_in": "r²SCAN+U (U = 1 eV on Cr)", "starting_structure": "a calculated one from the Alexandria database"}, "ground_state": {"method": "r²SCAN+U", "program": "our DFT code", "energy_above_hull_meV_per_atom": 86, "magnetic_order": "ferromagnetic"}, "notes_on_the_results": {"notes": ["Within 1.5 eV of the Fermi level the density of states, per eV and atom and averaged over about 0.1 eV, is highest (0.67) at +0.45 eV. It stays above half of that from +0.38 to +0.58 eV. Unaveraged, it is under 0.002, as in a gap or a very light band, from about −2.67 to −0.32 eV.", "The remaining notes are on the crystal's structure and ground state.", "In its magnetic order, a distortion strains the crystal by up to 0.9% and shifts atoms by up to 0.09 Å, which is averaged out in the structure that is given.", "The electrons with a U may settle in several states, and this is the lowest that a search found in this cell.", "The ground state's Fermi level lies about 0.3 eV above a gap of about 2.4 eV, with 1 electron between them for every 12 atoms.", "The crystal comes out as a metal with its U, which suits insulators: a U favours moments, and an order of charges or orbitals that would open a gap can be missed."]}, "run_times": {"this_property": ["Our DFT code, r²SCAN+U single point with density of states, 2 runs (12 atoms, 320 k-points, 1,764-point k-mesh for the density of states, spin-polarised): 2.3 to 2.7 min each on 16 vCPUs (AMD EPYC).", "Of these, the runs added for the analysis of the shells (methods run: r²SCAN+U) used 44 vCPU-minutes.", "Of these, the runs added for the analysis of the Fermi level (methods run: r²SCAN+U) used 36 vCPU-minutes.", "A calculation may also rest on runs that weren't added for it."]}}